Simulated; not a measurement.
{"formula": "Ac2Te2S", "space_group": "Cmc2_1", "property": "effective masses", "method": {"name": "r²SCAN+rVV10 without spin–orbit coupling or phonons, as the bare bands' conductivity masses, averaged over each edge's carriers at 300 K", "program": "The DFT code and BoltzTraP2 26.3.1", "known_error": "In our tests against HSE06 with spin–orbit coupling, r²SCAN's mean masses were 8% off for the electrons of 12 semiconductors and 13% off for the holes of nine, which were mostly too light."}, "notes": ["A carrier's mass is the harmonic mean over directions.", "The distance to the next band is the least at one k-point, among the states within 0.1 eV of the edge.", "Spin–orbit coupling on its heavy atoms can change the masses markedly.", "Coordinates of k are in the reciprocal axes of the conventional cell.", "The remaining notes are on the crystal's structure and ground state.", "The gap in r²SCAN+rVV10 is typically 20 to 30% too narrow, by our tests.", "With spin–orbit coupling a gap in r²SCAN+rVV10 is usually too narrow, so it needn't be nearer the real one than the gap without."], "values": {"electron_mass_mₑ": 0.5, "electron_masses_by_direction_mₑ": {"along a": 0.3, "along c": 0.73, "along b": 0.82}, "electron_density_of_states_mass_mₑ": 0.55, "effective_density_of_conduction_states_at_300_K_per_cm3": 1e+19, "conduction_bottom_at": "zone-boundary point k = (0, 1, 0)", "distance_to_the_next_conduction_band_eV": 0.76, "hole_mass_mₑ": 1.6, "hole_masses_by_direction_mₑ": {"along c": 1.0, "along a": 1.3, "along b": 7.6}, "hole_density_of_states_mass_mₑ": 2.0, "effective_density_of_valence_states_at_300_K_per_cm3": 6.8e+19, "valence_top_at": "zone-boundary point k = (0, 1, 0)", "distance_to_the_next_valence_band_eV": 0.07}, "structure": {"cell": {"a": 4.706, "b": 18.319, "c": 8.437}, "sites": [["Ac", "4a", 0, 0.0518, 0], ["Ac", "4a", 0, 0.3229, 0.0742], ["Te", "4a", 0, 0.3026, 0.4705], ["Te", "4a", 0, 0.4516, 0.8023], ["S", "4a", 0, 0.0955, 0.6592]], "relaxed_in": "r²SCAN+rVV10", "starting_structure": "a calculated one from the Alexandria database"}, "ground_state": {"method": "r²SCAN+rVV10", "program": "dft", "energy_above_hull_meV_per_atom": 35, "magnetic_order": "none"}, "run_times": {"this_property": ["r²SCAN+rVV10 single point with band energies (10 atoms, 24 k-points, bands at 37 k-points): 1.9 min on 4 vCPUs (Intel Xeon).", "r²SCAN+rVV10 single point with band energies, 5 runs (10 atoms, 24 k-points): from 30 s (bands at 148 k-points) to 2.6 min (bands at 320 k-points) on 16 vCPUs, summing to 8.0 min.", "BoltzTraP2, band interpolation and Boltzmann transport (10 atoms, 4 bands, 595 irreducible k-points): 12 s on 4 vCPUs (Intel Xeon).", "Together these used 2.3 vCPU-hours."]}}